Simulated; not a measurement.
{"material": "amorphous As₃₉Ge₂₆S₃₅", "family": "infrared chalcogenide glasses", "design": {"base": "As", "second": "S", "second_percent": 35, "third": "Ge", "third_percent": 26, "fourth": null, "fourth_percent": 0}, "nominal_atomic_percent": {"As": 39.0, "Ge": 26.0, "S": 35.0}, "method": "One cell of this glass, which learned potentials quenched from the melt and DFT then relaxed. One cell's values scatter about the glass's. The melts were cooled under a load, which was chosen to bring six trial glasses near their measured densities. So fast a quench leaves more disorder than a real glass has, and the composition may really crystallise or unmix. VASP then calculated the cells in r²SCAN+rVV10 at one k-point, without spin. A cell counts as relaxed if no force is over 0.15 eV/Å. A learned potential proposes how the ions follow a strain or a field, and directions in which it slides are pinned. That can leave one cell's modulus a fifth too high. The moduli are Voigt's averages, an upper bound. Neighbours are counted within 0.4 Å of the sum of their covalent radii but not across four-membered rings, and their means are over the atoms. The mean bond length averages each kind of bond's median. The formation energy is from the elements' crystals and molecules, whose runs had their own cutoff and k-meshes, with no correction. The electrons' responses are plain r²SCAN's. The spectrum is of independent electrons on a finer mesh, with the empty bands raised by HSE06's shift. Tauc's line is fitted where α is 100,000 to 400,000 per cm. The index is at 1550 nm, from that spectrum alone. The index leaves out the defects' absorption, below the Tauc gap or under 0.25 eV in r²SCAN. A nearly gapless cell's index can be a fifth from the others'.", "check_against_measurements": {"summary": "Against measurements on chalcogenide films and glasses, this method's mean error, and its root-mean-square error in a change, were: density 3% low and 4% (32 cases, and 1 with no value); Young's modulus 14% low and 20% (32 cases); index 7% high and 11% (18 cases); dielectric constant κ 4% high and 24% (8 cases, and 2 with no value); Tauc gap 22% low and 29% (27 cases). Over amorphous materials of all sorts, they were 1% high and 2% for 50 bond lengths, and 1% high and 13% for 53 coordination numbers. Between like materials the Tauc gap did no better than predicting no change. There were too few cases to judge dielectric constant κ. No formation energy or thermal conductivity was compared.", "properties": {"density": {"bar": "met", "least_change_taken_as_resolved": "10%"}, "Young's modulus": {"bar": "missed, with an error in a change of 20%, against a bar of 13% and 44% for predicting no change", "least_change_taken_as_resolved": "22%"}, "refractive index": {"bar": "missed, with an error in a change of 11%, against a bar of 3.5% and 22% for predicting no change", "least_change_taken_as_resolved": "13%"}, "mean bond length": {"bar": "missed, with an error in a change of 2.7% among films, against a bar of 2% and 22% for predicting no change", "least_change_taken_as_resolved": "4%"}, "mean coordination number": {"bar": "missed, with an error in a change of 13% (15% among films), against a bar of 10% and 69% for predicting no change", "least_change_taken_as_resolved": "17%"}}, "failed": {"Tauc gap, between like materials": "an error in a change of 29%, against a bar of 9% and 24% for predicting no change"}}, "atoms_in_the_cell": {"As": 40, "Ge": 27, "S": 36}, "density_g_per_cm3": 3.856, "youngs_modulus_gpa": 30.44, "mean_coordination": 2.893, "mean_bond_length_angstrom": 2.372, "formation_energy_ev_per_atom": -0.077, "static_dielectric_constant": 12.062, "refractive_index": 2.985, "tauc_gap_ev": 1.29, "bulk_modulus_gpa": 18.766, "shear_modulus_gpa": 12.378, "electronic_dielectric_constant": 8.352, "hse06_gap_between_levels_at_gamma_ev": 1.313, "failures": [], "structure_from_the_learned_potential": {"cubic_cell_side_angstrom": 13.773, "positions_angstrom": {"As": [[5.592, 4.475, 3.436], [1.74, 11.175, 3.452], [8.198, 7.089, 8.182], [8.573, 7.898, 10.486], [1.977, 1.472, 9.417], [7.801, 6.783, 4.793], [6.823, 1.6, 2.322], [7.505, 3.173, 0.563], [12.963, 5.069, 9.839], [7.98, 4.405, 4.016], [4.013, 2.789, 0.861], [5.578, 4.725, 0.986], [13.347, 1.653, 8.932], [10.139, 10.701, 12.983], [2.978, 10.439, 11.88], [1.58, 5.969, 0.05], [13.676, 2.341, 0.719], [4.472, 10.784, 7.272], [12.658, 12.214, 10.693], [2.565, 9.009, 4.253], [11.355, 7.027, 12.282], [5.564, 11.555, 9.337], [1.435, 9.854, 10.055], [10.061, 8.412, 0.119], [9.127, 5.886, 11.904], [12.341, 2.87, 10.849], [4.405, 7.606, 9.518], [13.293, 3.86, 7.724], [0.46, 3.191, 12.283], [5.053, 5.68, 6.476], [3.264, 12.911, 7.102], [5.391, 6.767, 4.276], [2.01, 1.372, 11.864], [10.74, 10.5, 10.603], [8.422, 10.965, 9.678], [8.935, 4.732, 1.803], [3.782, 12.561, 10.791], [5.896, 7.797, 7.604], [1.951, 12.801, 9.169], [10.998, 8.109, 10.079]], "Ge": [[6.472, 13.411, 0.907], [2.892, 9.126, 8.248], [7.303, 1.618, 8.363], [11.783, 3.173, 4.645], [9.641, 9.446, 4.261], [11.876, 8.738, 1.795], [7.856, 11.266, 12.078], [11.249, 13.33, 5.448], [6.866, 11.351, 3.689], [1.364, 12.134, 5.721], [4.09, 11.788, 2.914], [1.577, 5.593, 10.389], [1.821, 3.83, 1.308], [3.408, 2.433, 3.78], [8.893, 0.35, 3.293], [1.218, 7.469, 2.702], [9.088, 13.068, 8.543], [1.899, 4.339, 7.233], [11.862, 6.966, 5.175], [3.833, 3.02, 12.22], [0.522, 1.96, 4.85], [7.82, 4.901, 9.082], [6.159, 2.687, 11.233], [10.767, 3.171, 2.306], [12.009, 12.481, 0.056], [1.291, 8.81, 6.322], [5.009, 9.65, 10.789]], "S": [[8.407, 8.061, 3.03], [4.347, 12.66, 0.85], [10.49, 1.04, 1.741], [3.078, 5.36, 12.161], [7.785, 3.524, 7.332], [7.562, 13.66, 6.988], [3.066, 4.493, 9.12], [11.801, 6.798, 2.966], [12.185, 4.036, 0.823], [10.662, 1.786, 5.964], [10.895, 5.034, 5.726], [1.65, 0.852, 3.274], [0.813, 7.724, 10.612], [10.645, 8.61, 6.048], [8.971, 1.143, 9.789], [5.403, 9.922, 2.896], [9.674, 4.448, 10.265], [6.388, 9.679, 12.617], [13.5, 11.225, 12.494], [8.239, 10.83, 5.338], [10.997, 12.452, 7.671], [6.166, 4.939, 10.535], [5.458, 12.974, 4.304], [7.246, 13.381, 12.564], [11.375, 13.637, 11.861], [0.177, 9.053, 1.218], [13.692, 6.981, 6.458], [3.027, 7.213, 1.217], [2.844, 6.075, 6.125], [5.311, 1.688, 9.258], [13.767, 10.617, 6.656], [13.632, 0.061, 6.083], [1.933, 4.284, 3.464], [11.146, 10.502, 3.02], [8.086, 12.056, 1.914], [2.463, 2.398, 6.217]]}}, "structure_relaxed_by_dft": {"cubic_cell_side_angstrom": 13.806, "positions_angstrom": {"As": [[5.657, 4.391, 3.477], [1.753, 11.246, 3.434], [8.2, 7.114, 8.258], [8.499, 7.874, 10.58], [1.94, 1.46, 9.374], [7.846, 6.72, 4.898], [6.923, 1.585, 2.298], [7.64, 3.195, 0.574], [12.82, 5.108, 9.706], [8.062, 4.356, 4.086], [4.084, 2.792, 0.799], [5.669, 4.704, 1.025], [13.297, 1.641, 8.987], [10.102, 10.738, 12.999], [2.921, 10.444, 11.896], [1.786, 6.166, 0.047], [0.092, 2.564, 0.61], [4.438, 10.765, 7.265], [12.724, 12.129, 10.705], [2.627, 9.111, 4.323], [11.375, 7.052, 12.3], [5.51, 11.544, 9.357], [1.348, 9.807, 10.106], [10.066, 8.448, 0.102], [9.143, 5.864, 11.984], [12.336, 2.949, 10.862], [4.379, 7.574, 9.557], [13.285, 3.816, 7.699], [0.557, 3.314, 12.123], [5.023, 5.659, 6.561], [3.302, 12.947, 7.088], [5.426, 6.69, 4.346], [2.044, 1.424, 11.825], [10.7, 10.546, 10.63], [8.34, 11.027, 9.689], [9.04, 4.752, 1.894], [3.725, 12.588, 10.805], [5.88, 7.807, 7.641], [1.926, 12.803, 9.128], [10.923, 8.146, 10.131]], "Ge": [[6.55, 13.433, 0.91], [2.847, 9.122, 8.289], [7.314, 1.589, 8.399], [11.806, 3.168, 4.643], [9.648, 9.427, 4.297], [11.889, 8.771, 1.802], [7.818, 11.311, 12.086], [11.244, 13.312, 5.419], [6.895, 11.361, 3.71], [1.39, 12.186, 5.711], [4.125, 11.827, 2.905], [1.449, 5.485, 10.549], [2.007, 4.017, 1.279], [3.357, 2.41, 3.774], [9.003, 0.338, 3.294], [1.268, 7.565, 2.739], [9.092, 13.063, 8.515], [1.858, 4.364, 7.311], [11.889, 6.977, 5.185], [3.877, 3.085, 12.208], [0.418, 1.961, 4.872], [7.828, 4.896, 9.132], [6.196, 2.702, 11.278], [10.908, 3.206, 2.281], [12.073, 12.441, 0.045], [1.276, 8.857, 6.335], [4.96, 9.641, 10.819]], "S": [[8.407, 8.007, 3.11], [4.403, 12.71, 0.846], [10.739, 1.024, 1.847], [3.225, 5.488, 12.177], [7.75, 3.522, 7.369], [7.554, 13.684, 6.983], [2.997, 4.454, 9.217], [11.824, 6.814, 2.976], [12.305, 4.151, 0.811], [10.61, 1.76, 5.881], [10.941, 5.022, 5.751], [1.477, 0.964, 3.2], [0.661, 7.679, 10.546], [10.661, 8.596, 6.089], [9.047, 1.115, 9.757], [5.433, 9.94, 2.886], [9.634, 4.374, 10.358], [6.33, 9.758, 12.673], [13.445, 11.054, 12.523], [8.278, 10.86, 5.361], [10.99, 12.409, 7.652], [6.135, 4.946, 10.543], [5.495, 12.988, 4.328], [7.267, 13.452, 12.581], [11.63, 13.692, 11.901], [0.156, 9.13, 1.234], [13.725, 7.008, 6.458], [3.147, 7.439, 1.262], [2.825, 6.083, 6.193], [5.336, 1.604, 9.341], [0.011, 10.688, 6.697], [13.627, 0.069, 6.087], [2.07, 4.391, 3.451], [11.136, 10.512, 3.048], [8.136, 12.051, 1.919], [2.34, 2.425, 6.177]]}}, "run_times": ["melt and quench on a learned NEP in LAMMPS, and an anneal on PET-MAD-S 1.6, 6 runs (97 to 103 atoms): 1,033 to 1,177 s each on 4 vCPUs (AMD EPYC, Intel Xeon).", "r²SCAN+rVV10 relaxation in VASP, 6 runs (97 to 103 atoms): 274 to 650 s each on 16 vCPUs (AMD EPYC).", "r²SCAN response to a field in VASP, 4 runs (97 to 103 atoms): 1,177 to 3,055 s each on 16 vCPUs (AMD EPYC, Intel Xeon).", "r²SCAN+rVV10 force constants in VASP, 4 runs (97 to 103 atoms): 517 to 729 s each on 16 vCPUs (AMD EPYC).", "r²SCAN+rVV10 elastic constants in VASP, 6 runs (97 to 103 atoms): 800 to 1,132 s each on 16 vCPUs (AMD EPYC, Intel Xeon).", "HSE06 levels in VASP, 4 runs (97 to 103 atoms): 124 to 199 s each on 16 vCPUs (AMD EPYC, Intel Xeon).", "r²SCAN optical spectrum in VASP, 4 runs (97 to 103 atoms): 320 to 938 s each on 16 vCPUs (AMD EPYC, Intel Xeon)."]}